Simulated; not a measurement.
{"formula": "NaLiMgCl4", "space_group": "Imma", "property": "Bader charges", "method": {"name": "r²SCAN, with Bader's analysis of the density", "program": "our DFT code", "known_error": "In our tests on over 100 crystals, our DFT code's and VASP's mean charges of an element differed by 0.01 e in the median, and by about 0.3 e at most, in perchlorates, where our DFT code's match a calculation with all the electrons."}, "notes": ["A Bader charge is not an oxidation state: in a salt it's usually smaller, and in an alloy it also counts how the atoms share the space.", "Our own script averages the atoms' charges, and gives any maximum of the density on a bond between two like atoms of a non-metal or metalloid to those atoms.", "The remaining notes are on the crystal's structure and ground state.", "The gap of a halide in r²SCAN is typically 25 to 35% too narrow, by our tests."], "values": {"mean_charges_e": {"Na": 0.87, "Li": 0.91, "Mg": 1.75, "Cl": -0.88}, "mean_basin_volumes_Å3": {"Na": 8.5, "Li": 4.0, "Mg": 5.7, "Cl": 33.8}}, "structure": {"cell": {"a": 7.55, "b": 7.548, "c": 10.848}, "sites": [["Na", "4c", 0.25, 0.25, 0.25], ["Li", "4e", 0, 0.25, 0.64], ["Mg", "4a", 0, 0, 0], ["Cl", "8h", 0, 0.0023, 0.7721], ["Cl", "8i", 0.231, 0.25, 0.9971]], "relaxed_in": "r²SCAN", "starting_structure": "a calculated one from the Alexandria database"}, "ground_state": {"method": "r²SCAN", "program": "our DFT code", "energy_above_hull_meV_per_atom": 19, "magnetic_order": "none"}, "run_times": {"this_property": ["Our DFT code, r²SCAN single point with Bader charges (14 atoms, 5×5×5 k-mesh): 22 s on 4 vCPUs (Intel Xeon)."]}}